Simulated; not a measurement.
{"formula": "AgSnTeSe", "space_group": "R-3m", "property": "optical response and colour of a metal", "method": {"name": "r²SCAN+rVV10", "program": "dft", "known_error": "In our tests on 21 metals, its reflectance near 633 nm missed the measured one by 4 percentage points in the median, but by 19 to 28 in copper, TiN and AuAl₂, and in an earlier test by 38 in VN."}, "notes": ["The spectrum is that of independent particles, without local fields or spin–orbit coupling. The free electrons' damping isn't calculated, but taken as 0.1 eV. The transitions between bands are smeared by 0.1 eV, and their lifetimes, which would smooth peaks and dips, are left out.", "A reflectance is a flat surface's at normal incidence, and the colour is that of its mirror reflection in daylight. They and ε are means over polarisations. The film is free-standing and has that mean ε, and the sunlight is AM1.5G. The sphere is far smaller than the wavelength, and a value for a range is a mean over photon energy. The dip is the lowest clear local minimum from 390 to 750 nm, and its place is only rough.", "r²SCAN+rVV10 puts the filled d bands of Ag too high, so any transitions from them begin too low, in a true metal by some tenths of an eV. Local fields would change ε most for light polarised perpendicular to its layers.", "The lowest plasmon is taken as the first energy at which ε₁ rises through zero with an ε₂ under 2, or under 5 if that zero is sharp. The strongest peak of energy loss can lie far higher. Over 8 eV ε₁ often grazes zero, so the plasmon can be many eV wide, and another zero could have counted. Its energy hasn't been tested against measurement."], "structure": {"cell": {"a": 4.184, "c": 42.382}, "sites": [["Ag", "6c", 0, 0, 0.1846], ["Sn", "6c", 0, 0, 0.4093], ["Te", "6c", 0, 0, 0.2964], ["Se", "6c", 0, 0, 0.1195]], "relaxed_in": "r²SCAN+rVV10", "starting_structure": "a calculated one from the Alexandria database"}, "values": {"unscreened_plasma_energy_of_free_electrons_eV": 3.41, "least_unscreened_plasma_energy_over_polarisations_eV": 2.66, "polarisation_of_plasmon_and_onset": "across c", "lowest_plasmon_eV": 14.41, "interband_onset_eV": null, "reflectance_percent": {"450 nm": 38, "550 nm": 42, "633 nm": 37, "650 nm": 36}, "permittivity_at_633_nm": {"ε1": 11, "ε2": 9.0}, "dip_in_reflectance": {"wavelength_nm": 420, "reflectance_percent": 37}, "interband_ε2": {"0.5 eV": 11, "0.75 eV": 8.8, "1 eV": 8.2, "1.25 eV": 5.8, "1.5 eV": 7.0, "2 eV": 9.4, "3 eV": 11, "5 eV": 8.2}, "colour_CIELAB": {"L*": 70, "a*": -6, "b*": 3, "C*": 7}, "sunlight_absorbed_by_an_opaque_piece_percent": 60, "daylight_through_a_10_nm_film_percent": 32, "width_of_hyperbolic_range_eV": 0.0, "absorption_of_a_small_sphere_in_water_um2_per_um3": {"400 to 700 nm": 11, "700 to 1350 nm": 7.8}, "mean_interband_ε2_from_800_to_2500_nm": 7.7}, "ground_state": {"method": "r²SCAN+rVV10", "program": "dft", "energy_above_hull_meV_per_atom": 72, "magnetic_order": "none"}, "notes_on_the_results": {"notes": ["The free electrons' plasma energy is 3.41 eV (3.7 across c and 2.7 along c). The plasmon is given for light polarised across c, where the crystal conducts best. That polarisation's ε₁ first rises through zero at 1.04 eV, but with an ε₂ of 7.8 that is too damped to count as a plasmon. The lowest zero that is sharp, or has little loss, is the plasmon at 14.41 eV. By axis, the lowest plasmons are: none under 8 eV (a zero at 1.04 eV is too damped) across c and 6.33 eV (a zero at 0.85 eV is too damped) along c.", "Up to 8 eV, the mean ε₂ of the transitions between bands has local peaks of 15 at 2.4 eV, 16 at 4.2 eV and 5.7 at 7.0 eV. For light polarised across c, the ε₂ of the transitions between bands is already over 1 at 0.3 eV, the lowest energy that is looked at, so no onset is given. A clear window, in which it stays under 1 just above the plasmon, is looked for only where the plasmon lies under 5 eV.", "At 633 nm, depending on the polarisation, it reflects 38% across c and 34% along c, a contrast of 3 points by the unrounded values.", "Between 0.5 and 5 eV, a small sphere of it in water absorbs with its most prominent peak at 1.12 eV, where its cross-section for each volume is 11 μm² per μm³ and ε is 1.3 + 7.0i for the polarisation that absorbs most. By 5 eV that cross-section has risen further, to 66. The sphere's plasmon needs ε₁ near −3.5 and a small ε₂.", "From 6.33 eV to 6.77 eV, ε₁ is negative for one polarisation and positive for another, and that is the widest of several such stretches. But to count as hyperbolic it has to be larger in size than ε₂ in both, and no such range is 0.05 eV wide. Within that stretch it comes nearest at 6.43 eV, where ε is −0.70 + 3.9i across c and 0.71 + 4.0i along c."]}, "run_times": {"this_property": ["r²SCAN+rVV10 single point with independent-particle optics (8 atoms, 289 k-points, 125 bands, k·p interpolation between the k-points): 75 s on 4 vCPUs (Intel Xeon)."]}}